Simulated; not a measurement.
{"formula": "Cr3Ir", "space_group": "Pm-3n", "property": "lattice thermal conductivity", "of": {"temperature_K": 600}, "method": {"name": "the phonons' Boltzmann equation with three-phonon, four-phonon and isotope scattering but none by electrons or spins, and wave-like tunnelling between branches, on forces from r²SCAN", "program": "The DFT code, phono3py 4.13 and FourPhonon 1.3, with our own scripts for the force constants", "known_error": "Our test against measurement left out runs that failed such a check."}, "notes": ["The supercells' electrons are smeared by 0.2 eV, which weakens any anomaly that comes from the Fermi surface.", "Wavevectors q are in the reciprocal axes of the conventional cell.", "The values leave out spin–orbit coupling.", "The remaining notes are on the crystal's structure and ground state.", "A real form can lie above another if it is made at high pressure or temperature. DFT can also misrank two forms, as r²SCAN puts rutile above anatase, and hcp Co above bcc.", "r²SCAN puts the magnetic metals Cr, Fe and Co too low in energy beside many of their compounds, so one that has been made can seem unstable, most of all where that element is among its competing phases.", "r²SCAN can give a metal moments that are too large, or that the real one lacks, and can choose the wrong order."], "caution": "Some of these results are doubtful; see the notes after them.", "values": {"conductivity_W_per_m_K": null}, "structure": {"cell": {"a": 4.716}, "sites": [["Cr", "6c", 0.25, 0, 0.5], ["Ir", "2a", 0, 0, 0]], "relaxed_in": "r²SCAN", "starting_structure": "a measured one from the Crystallography Open Database"}, "ground_state": {"method": "r²SCAN", "program": "dft", "energy_above_hull_meV_per_atom": 89, "magnetic_order": "antiferromagnetic"}, "notes_on_the_results": {"notes": ["The conductivity isn't settled, since the fitted force constants miss the cubic forces by 31.6%, where the limit is 25%. That is a failure of the fit, which in a magnet or a metal can come of the electrons changing their state as the atoms move.", "The solution itself came to 8.87 W/(m K), as a mean over directions. That and the figures below may be far off, and count as no values. The force constants were fitted to the forces in 62 randomly displaced supercells, without the long-range forces of Born charges, which need a gap.", "The forces are those of the antiferromagnetic state that was calculated, at 0 K. Its spins then have less symmetry than the crystal, so the fit averages the force constants over their domains, and misses the harmonic forces by 9.1%. Heat that the spins carry is left out, and so is their scattering of phonons. That scattering would lower the lattice's part, above all where the spins are disordered. In r²SCAN the crystal has no gap, or one of under 0.1 eV. Heat that electrons carry, which is most of a good metal's, is left out, and so is their scattering of phonons. In our test, InAs, InSb and black phosphorus, whose calculated gaps are under 0.1 eV, came within 13% of their measured conductivities. Cu, TiC and θ-TaN came within 15% of the lattice's part in published calculations that have that scattering, but W was 4 times as high. Al was about 2 to 3.5 times as high as published even without it. TiN, HfN, TaC and NbC, which were checked for their high values, were 4 to 9 times as high as published lattice parts.", "The heat capacity is 3.10 MJ/(m³ K). In displacements as large as classical thermal motion's, the cubic forces are 18% of the harmonic ones. The strongest bonds set that figure, which says little of a loosely held atom. Over all the modes, most of which carry little heat, the phonons' widths are on average 0.7% of their frequencies. Four-phonon collisions make 5% of the scattering of those that carry the heat.", "Half of the heat is carried by phonons below 87 cm⁻¹, and nine tenths below 240, in a spectrum that reaches 287 and whose widest gap runs from 131 to 160. Half is carried by free paths of over 18 nm, in modes that hold 2.7% of the heat capacity. Half is carried by phonons that are faster than 2.4 km/s, and half by those that live longer than 7.9 ps. These medians follow whichever modes still carry the heat, so more scattering can raise them.", "By frequency, in steps of 50 cm⁻¹ from zero, the shares of the heat are 29, 29, 7, 10, 19 and 6%. By branch, counted from the lowest at each wavevector, the first 6 carry 22, 18, 22, 2, 1 and 1%, and the other 18 together 35%.", "These are the 8 modes with the largest shares of the heat on this mesh of 1,331 wavevectors, each with its number of equivalent wavevectors, its frequency, speed and lifetime, and their joint share: branch 3 at q = (1/11, 1/11, 0), ×12, 46 cm⁻¹, 4.8 km/s, 31 ps, 4.8%; branch 3 at q = (1/11, 0, 0), ×6, 35 cm⁻¹, 5.3 km/s, 41 ps, 4.5%; branch 1 at q = (1/11, 1/11, 0), ×12, 26 cm⁻¹, 2.9 km/s, 51 ps, 2.9%; branch 2 at q = (1/11, 1/11, 0), ×12, 31 cm⁻¹, 3.3 km/s, 34 ps, 2.5%; branch 1 at q = (1/11, 0, 0), ×6, 19 cm⁻¹, 2.9 km/s, 79 ps, 2.5%; branch 2 at q = (1/11, 0, 0), ×6, 19 cm⁻¹, 2.9 km/s, 79 ps, 2.5%; branch 1 at q = (2/11, 1/11, 0), ×24, 41 cm⁻¹, 2.8 km/s, 25 ps, 2.1%; branch 3 at q = (1/11, 1/11, 1/11), ×8, 55 cm⁻¹, 4.6 km/s, 24 ps, 2.1%. The modes nearest Γ also stand for the longer waves that the mesh misses, so their shares, and those of the lowest frequencies, depend on the mesh.", "It would be 6% higher without four-phonon scattering, 3% higher with one isotope of each element, and the same by relaxation times, which treat every collision as resisting the flow. Tunnelling between modes gives 5% of it, or 0.41 W/(m K), which is left out of the shares of the heat above. Tunnelling isn't calculated again for any figure in grains, with one isotope or without four-phonon scattering. Our own correction for the longest sound waves, which phono3py's mesh samples poorly, gives 9% of the conductivity. In grains of 100 nm, whose walls scatter every phonon, it is 6.57 W/(m K), or 74% as much.", "A separate calculation of its harmonic spectrum, by frozen waves, found no imaginary mode at its own wavevectors.", "The remaining notes are on the crystal's structure and ground state.", "Another structure of this formula, one built by analogy with a form of Mn₃Ir, in space group Cmcm, lies 7 meV per atom below the crystal.", "In its magnetic order, a distortion strains the crystal by up to 1.2%, which is averaged out in the structure that is given."]}, "run_times": {"this_property": ["Drawing of randomly displaced supercells: 1 s on 4 vCPUs (AMD EPYC).", "r²SCAN single point, 66 runs (spin-polarised): from 33 s (24 atoms, 48 k-points) to 2.6 min (40 atoms, 128 k-points) on 16 vCPUs, summing to 84 min.", "phono3py and FourPhonon, phonon Boltzmann transport with three-phonon scattering and randomly sampled four-phonon processes, after a fit of force constants to given forces (8 atoms, 1,331 three-phonon q-points): 64 s on 16 vCPUs (AMD EPYC).", "Together these used 23 vCPU-hours."]}}